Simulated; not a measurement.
{"formula": "Ba3PN", "space_group": "P6_3/mmc", "property": "orbital make-up of the electronic states", "method": {"name": "r²SCAN+rVV10, with Löwdin's projections of the states", "program": "our DFT code", "known_error": "In our tests on 61 crystals, our DFT code and VASP agreed within 0.05 eV on a centre and 1 point on a share nine times in ten, but another choice of orbitals often changes a share by 10 to 60% of itself, and typically moves a centre by 0.1 eV, or by 0.3 for an early metal's d and 0.7 for a metal's p."}, "notes": ["Our DFT code projects the states on free atoms' orbitals, made orthogonal by Löwdin's method, and our own script averages over energy, so counts and shares are approximate.", "A shell's centre is the mean energy of the middle 80% of its filled states, over all its element's atoms, and its marks are the means around their 10% and 90% points. Its count includes its share of the bonds, so a formally empty shell has one too.", "What a shell has below the lowest energy that is counted, as in the 2s bands of N, O and F, is left out, so its count can be short.", "Energies are from the valence-band top, and states are counted down to −12 eV, or −17 for Ba 5p. A shell may have gaps between its marks, so its centre is a mean and needn't be a level. Weight in a distant band can pull a mark far out, and the centre too.", "The shares of the highest filled and the lowest empty state are means over any states that are degenerate with them. Those within 0.3 eV can differ, since a flatter band nearby can outweigh that state.", "The rest of the states lies in shells that aren't named, such as most elements' outer s, or in no orbital, as between the atoms. Most metals' empty p shells aren't projected on, so their neighbours' counts and shares take in part of that weight.", "The empty d shell of Ba is projected on for the shares, and not for the counts.", "The d shell of Ba is wide enough to take in part of the neighbours' states, so its weight in the filled states can be too high.", "These states are calculated without spin–orbit coupling, which would split Ba 5p."], "caution": "The crystal's structure or ground state is in some doubt; see the notes after the results.", "values": {"filled_shells": {"Ba 5p": {"electrons_per_atom": 5.9, "centre_eV": -13.15, "lower_mark_eV": -14.3, "upper_mark_eV": -12.0}, "P 3p": {"electrons_per_atom": 4.8, "centre_eV": -1.01, "lower_mark_eV": -1.7, "upper_mark_eV": -0.5}, "N 2p": {"electrons_per_atom": 4.7, "centre_eV": -1.3, "lower_mark_eV": -1.8, "upper_mark_eV": -0.7}}, "shares_within_0.3_eV_of_the_valence_band_top_percent": {"P 3p": 44, "N 2p": 41, "Ba 5d": 9, "the rest": 6}, "shares_within_0.3_eV_of_the_conduction_band_bottom_percent": {"Ba 5d": 92, "P 3p": 3, "the rest": 5}, "shares_of_the_highest_filled_state_percent": {"N 2p": 49, "P 3p": 45, "the rest": 6}, "shares_of_the_lowest_empty_state_percent": {"Ba 5d": 96, "P 3p": 1, "the rest": 3}}, "structure": {"cell": {"a": 7.184, "c": 6.465}, "sites": [["Ba", "6h", 0.8336, 0.6672, 0.25], ["P", "2c", "1/3", "2/3", 0.25], ["N", "2a", 0, 0, 0]], "relaxed_in": "r²SCAN+rVV10", "starting_structure": "a calculated one from the Alexandria database"}, "ground_state": {"method": "r²SCAN+rVV10", "program": "our DFT code", "energy_above_hull_meV_per_atom": 14, "magnetic_order": "none"}, "notes_on_the_results": {"notes": ["The highest energy at which Ba 5p holds most of the states is −12.39 eV, and the next band begins 1.20 eV above that.", "The remaining notes are on the crystal's structure and ground state.", "The crystal lies 14 meV per atom above another structure of this formula, one from our own calculations in space group P2_1/c.", "At its size, the gap in r²SCAN+rVV10 is typically 20 to 40% too narrow, by our tests, and can be under half the real one."]}, "run_times": {"this_property": ["Our DFT code, r²SCAN+rVV10 single point with density of states, 2 runs (10 atoms, 4×4×4 k-mesh, 9×9×9 k-mesh for the density of states): 10 to 13 s each on 16 vCPUs (AMD EPYC).", "Of these, the runs added for the analysis of the shells (methods run: r²SCAN+rVV10) used 3.5 vCPU-minutes.", "Of these, the runs added for the analysis of the band edges (methods run: r²SCAN+rVV10) used 2.7 vCPU-minutes.", "A calculation may also rest on runs that weren't added for it."]}}